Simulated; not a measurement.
{"formula": "LaYInGa", "space_group": "F-43m", "property": "Bader charges", "method": {"name": "r²SCAN, with Bader's analysis of the density", "program": "our DFT code", "known_error": "In our tests on over 100 crystals, our DFT code's and VASP's mean charges of an element differed by 0.01 e in the median, and by about 0.3 e at most, in perchlorates, where our DFT code's match a calculation with all the electrons."}, "notes": ["A Bader charge is not an oxidation state: in a salt it's usually smaller, and in an alloy it also counts how the atoms share the space.", "Our own script averages the atoms' charges, and gives any maximum of the density on a bond between two like atoms of a non-metal or metalloid to those atoms.", "Electrons between the atoms, as in an electride, count as an atom's unless the density has a maximum there."], "values": {"mean_charges_e": {"La": 1.16, "Y": 1.46, "In": -1.34, "Ga": -1.28}, "mean_basin_volumes_Å3": {"La": 24.8, "Y": 18.8, "In": 33.8, "Ga": 30.2}}, "structure": {"cell": {"a": 7.548}, "sites": [["La", "4a", 0, 0, 0], ["Y", "4b", 0.5, 0.5, 0.5], ["In", "4c", 0.25, 0.25, 0.25], ["Ga", "4d", 0.75, 0.75, 0.75]], "relaxed_in": "r²SCAN", "starting_structure": "a calculated one from the Alexandria database"}, "ground_state": {"method": "r²SCAN", "program": "our DFT code", "energy_above_hull_meV_per_atom": 113, "magnetic_order": "none"}, "run_times": {"this_property": ["Our DFT code, r²SCAN single point with Bader charges (4 atoms, 2,000 k-points): 23 s on 4 vCPUs (Intel Xeon)."]}}